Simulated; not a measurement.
{"formula": "CsCd2", "space_group": "Imma", "property": "relaxed structure and formation energy", "method": {"name": "r²SCAN", "program": "dft", "known_error": "On alloys and other crystals with few anions or none in our tests, it missed measured formation enthalpies by 0.05 eV per atom and volumes by 1.5% on average. Its competing phases and elements may have used any of our builds. Put on one zero, their energies agreed within 0.13 meV per atom in nine of ten, but about one magnetic run in fifty ended in another state."}, "notes": ["The hull is built from a list of measured and predicted phases of these elements, in the same method. Most of those were relaxed by a learned potential and then loosely by DFT, which in a few left the potential's cell as it was.", "The states at the Fermi level are averaged over about 0.1 eV.", "The formation energy is relative to bcc Cs and hcp Cd.", "Our list of phases has no other structure of this formula, so none was compared."], "values": {"formation_energy_eV_per_atom": -0.028, "energy_above_hull_meV_per_atom": 59, "cohesive_energy_eV_per_atom": 0.97, "band_gap_eV": 0.0, "states_at_fermi_level_per_eV_per_atom": 0.67, "unenhanced_sommerfeld_coefficient_mJ_per_K2_per_mol_of_atoms": 1.57, "density_g_per_cm3": 5.33, "volume_Å3_per_atom": 37.12, "magnetic_order": "none", "dimensions_of_bonding": 3, "is_polar": false, "nearest_neighbours_Å": {"Cd–Cd": 3.04, "Cs–Cd": 3.8}, "neighbours": {"Cs": "12 Cd at 3.80 to 4.20 Å and 2 Cs at 4.16 Å", "Cd": "4 Cd (1 at 3.04, 2 at 3.11 and 1 at 3.33 Å) and 6 Cs at 3.80 to 4.20 Å"}, "lowest_mixture_of_other_formulas": [{"formula": "Cs2Cd3", "space_group": "P-3m1", "share_of_atoms": 0.556, "formation_energy_eV_per_atom": -0.082, "structure_is_from": "Alexandria"}, {"formula": "CsCd3", "space_group": "R-3m", "share_of_atoms": 0.444, "formation_energy_eV_per_atom": -0.093, "structure_is_from": "Alexandria"}], "energy_above_that_mixture_meV_per_atom": 59}, "structure": {"cell": {"a": 5.507, "b": 9.167, "c": 8.825}, "sites": [["Cs", "4e", 0, 0.25, 0.0733], ["Cd", "8h", 0, 0.084, 0.6675]], "relaxed_in": "r²SCAN", "before_relaxation": {"source": "a calculated one, made by putting other elements into a structure from the Materials Project or the Crystallography Open Database and relaxing it with the learned potential PET-OMat", "space_group": "Imma", "cell": {"a": 5.677, "b": 9.166, "c": 9.214}, "sites": [["Cs", "4e", 0, 0.25, 0.0627], ["Cd", "8h", 0, 0.0779, 0.6645]]}}, "notes_on_the_results": {"notes": ["DFT reaches this structure both by itself and after a learned potential has taken the relaxation's first steps. No distortion of lower symmetry was looked for, except any that an order of spins or orbitals brings, so the crystal may be unstable against one.", "The relaxed crystal is itself among the listed phases, one built by analogy with a form of CsHg₂.", "No lower state came from starting with parallel or opposed spins."]}, "run_times": {"relaxation_and_ground_state": ["The learned potential PET-MAD, first guess at the structure, which DFT may not use (6 atoms): 13 s on 4 vCPUs (AMD EPYC).", "r²SCAN single point, 11 runs: from 11 s (6 atoms, 160 k-points, light settings) to 43 s (12 atoms, 80 k-points, spin-polarised, light settings) on 4 vCPUs (Intel Xeon), summing to 4.5 min.", "r²SCAN relaxation, 3 runs (6 atoms): from 21 s to 40 s (both of those: 75 k-points, spin-polarised, 4 steps) on 4 vCPUs (Intel Xeon), summing to 94 s.", "r²SCAN relaxation (6 atoms, 384 k-points, 5 steps): 13 s on 16 vCPUs (Intel Xeon).", "r²SCAN single point with band energies (6 atoms, 180 k-points, bands at 182 k-points): 13 s on 16 vCPUs (Intel Xeon).", "Together these used 32 vCPU-minutes."]}}